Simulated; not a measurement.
{"formula": "ZnGa5", "space_group": "P4/mmm", "property": "orbital make-up of the electronic states", "method": {"name": "r²SCAN, with Löwdin's projections of the states", "program": "our DFT code", "known_error": "In our tests on 61 crystals, our DFT code and VASP agreed within 0.05 eV on a centre and 1 point on a share nine times in ten, but another choice of orbitals often changes a share by 10 to 60% of itself, and typically moves a centre by 0.1 eV, or by 0.3 for an early metal's d and 0.7 for a metal's p."}, "notes": ["Our DFT code projects the states on free atoms' orbitals, made orthogonal by Löwdin's method, and our own script averages over energy, so counts and shares are approximate.", "A shell's centre is the mean energy of the middle 80% of its filled states, over all its element's atoms, and its marks are the means around their 10% and 90% points. Its count includes its share of the bonds, so a formally empty shell has one too.", "In our tests against measurement (in arXiv:1505.05245 and arXiv:2007.11150), r²SCAN put the d states of Zn and Cd 1.6 to 3.2 eV too high.", "Energies are from the Fermi level, and states are counted down to −17 eV. A shell may have gaps between its marks, so its centre is a mean and needn't be a level. Weight in a distant band can pull a mark far out, and the centre too.", "Densities of states are of both spins, and are converged to about 5%, except beside narrow peaks and in dips. Those at the Fermi level are averaged over about 0.1 eV, so beside a steep edge they take in its tail.", "The rest of the states lies in shells that aren't named, such as most elements' outer s, or in no orbital, as between the atoms. Most metals' empty p shells aren't projected on, so their neighbours' counts and shares take in part of that weight."], "structure": {"cell": {"a": 2.891, "c": 12.329}, "sites": [["Zn", "1a", 0, 0, 0], ["Ga", "1d", 0.5, 0.5, 0.5], ["Ga", "2g", 0, 0, 0.3287], ["Ga", "2h", 0.5, 0.5, 0.1558]], "relaxed_in": "r²SCAN", "starting_structure": "a guess, made by putting other elements into a known structure and scaling its cell"}, "values": {"filled_shells": {"Zn 3d": {"electrons_per_atom": 10.0, "centre_eV": -7.83, "lower_mark_eV": -8.3, "upper_mark_eV": -7.4}, "Ga 4s": {"electrons_per_atom": 1.3, "centre_eV": -5.32, "lower_mark_eV": -10.2, "upper_mark_eV": -1.0}, "Ga 4p": {"electrons_per_atom": 1.9, "centre_eV": -4.5, "lower_mark_eV": -9.5, "upper_mark_eV": -0.8}}, "states_at_the_fermi_level_per_eV_per_atom": 0.32, "mean_states_per_eV_per_atom_in_ranges_from_the_fermi_level": {"−1.5 to 0 eV": 0.35, "−0.3 to 0 eV": 0.32, "0 to 0.3 eV": 0.31, "0 to 1.5 eV": 0.35}, "shares_at_the_fermi_level_percent": {"Ga 4p": 59, "Ga 4s": 30, "the rest": 10}, "states_at_the_fermi_level_per_eV_per_atom_of_its_element": {"Zn 3d": 0.009, "Ga 4s": 0.12, "Ga 4p": 0.23}}, "ground_state": {"method": "r²SCAN", "program": "our DFT code", "energy_above_hull_meV_per_atom": 128, "magnetic_order": "none"}, "notes_on_the_results": {"notes": ["Within 1.5 eV of the Fermi level the density of states, per eV and atom and averaged over about 0.1 eV, is highest (0.39) at +0.75 eV. Within 1.5 eV of the Fermi level it is lowest (0.29) at +0.05 eV."]}, "run_times": {"this_property": ["Our DFT code, r²SCAN single point with density of states (6 atoms, 432 k-points, 3,174-point k-mesh for the density of states): 57 s on 4 vCPUs (Intel Xeon)."]}}